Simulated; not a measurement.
{"formula": "MgNi4As2", "space_group": "P4_2/mnm", "property": "plasma frequency and Fermi velocity", "method": {"name": "r²SCAN", "program": "The DFT code and BoltzTraP2 26.3.1", "known_error": "In our tests on 28 metals, its plasma frequencies missed the measured ones by 13% in the median and were mostly too high, most of all in the magnets Fe and FeSn, at 1.7 and 2.6 times the measured."}, "notes": ["BoltzTraP2 interpolated the bands from 1800 irreducible k-points. The sums over the Fermi surface are at 300 K, without spin–orbit coupling. The plasma frequency is Drude's, unscreened. All electrons are taken to have one mean free path λ, which isn't calculated. Correlations that make electrons heavier are left out."], "values": {"plasma_frequency_eV": 3.61, "rms_fermi_velocity_1e5_m_per_s": 3.57, "resistivity_times_mean_free_path_1e-16_ohm_m2": 15.2, "lowest_plasma_frequency_eV": 3.25, "highest_plasma_frequency_eV": 4.24, "resistivity_times_mean_free_path_along_best_axis_1e-16_ohm_m2": 12.5, "resistivity_times_mean_free_path_along_worst_axis_1e-16_ohm_m2": 17.1}, "structure": {"cell": {"a": 7.146, "c": 3.644}, "sites": [["Mg", "2a", 0, 0, 0], ["Ni", "8i", 0.1652, 0.5782, 0], ["As", "4f", 0.2733, 0.2733, 0]], "relaxed_in": "r²SCAN", "starting_structure": "a calculated one, made by putting other elements into a structure from the Materials Project or the Crystallography Open Database and relaxing it with the learned potential PET-OMat"}, "ground_state": {"method": "r²SCAN", "program": "dft", "energy_above_hull_meV_per_atom": 11, "magnetic_order": "none"}, "notes_on_the_results": {"notes": ["The plasma frequency is 3.25 eV in the ab plane and 4.24 along c, with a root mean square of 3.61. On their own k-mesh, these sums have 0.52 states per eV and atom at the Fermi level.", "The resistivity times λ is 17.1 × 10⁻¹⁶ Ω m² in the ab plane and 12.5 along c, with a harmonic mean of 15.2."]}, "run_times": {"this_property": ["r²SCAN single point with band energies (14 atoms, 224 k-points, bands at 54 k-points): 26 s on 4 vCPUs (AMD EPYC).", "r²SCAN single point with band energies, 9 runs (14 atoms, 224 k-points): from 8 s (bands at 120 k-points) to 34 s (bands at 900 k-points) on 16 vCPUs, summing to 3.8 min.", "BoltzTraP2, band interpolation and Boltzmann transport, 5 runs (14 atoms, 8 bands): from 3 s (54 irreducible k-points) to 23 s (1,800 irreducible k-points) on 4 vCPUs (Intel Xeon), summing to 40 s.", "Together these used 64 vCPU-minutes."]}}